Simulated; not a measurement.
{"material": "amorphous SiO₂/largely crystalline HfO₂ with an oxide layer of 50% Li and 50% P", "family": "dipole layers between amorphous silica and largely crystalline hafnia", "design": {"dopant": "Li", "codopant": "P", "share": 50}, "added_cations_1e14_per_cm2": {"Li": 3.63, "P": 3.63}, "method": "Learned potentials made this structure. NEP89 quenched the two films, and PET-MAD relaxed them, and then, with every mass set to 25 u, melted the middle of the stack at 5000 K, held it at 3200 K for 4.5 ps, cooled it to 1400 K in 9 ps and then to 100 K, and relaxed it. r²SCAN at 500 eV (PAW, Γ point, dipole correction) then relaxed it for up to 12 steps, towards 0.12 eV/Å. Atoms tagged 0 stayed where the potentials put them, and those tagged 2 moved as one body. The undoped stacks' and crystalline oxides' values were calculated beforehand in the DFT code, with the same PAW files. A threshold shift is the vacuum step of a blank, which is the same stack with a layer of HfO₂, less this stack's. In trials with P alone, no chain of bonds joined the silica to the hafnia in 3 of 16 cells. The shift of such a cell is that of two separate faces with the oxide between them, and not of a bonded gate stack.", "check_against_measurements": "This method missed its check: for six elements, differences between mean shifts were 0.32 V off, where 0.25 was allowed and predicting no change gives 0.44. That supports a large change's direction, and not its size. The other quantities are unchecked. No measured shift was compared for Li. No measured shift was compared for P.", "limits": "There is no silicon channel, gate metal or fixed charge, and the layer was put at the interface by hand. The potentials have no explicit long-range electrostatics. PET-MAD's energies favour large dipoles more than r²SCAN's do, so it probably exaggerates differences between layers. The slab's free faces can set its gap. The melt's height is fixed by an assumed volume for each oxide, which the added thickness mostly repeats.", "note": "This is one small glass. Its step scatters from glass to glass by 0.6 to 1.2 V, depending on the layer, so only the mean of many is a prediction. A state's shares are as the DFT code divides it among the atoms, and another division would give other shares.", "zero_of_the_shifts": "The blank only adds HfO₂ to HfO₂, which should shift nothing, yet its vacuum step lies 0.26 ± 0.05 V from that of the stack with no layer, for an unknown cause. So the zero of these shifts is unsure by about that much, and those from the blank were mostly more negative than the measured ones.", "threshold_shift_of_all_cells_V": {"mean": -0.717, "standard_error": 0.1, "cells": 127, "mean_from_the_stack_with_no_layer": -0.445}, "r2SCAN": {"vacuum_step_hafnia_less_silica_eV": 0.7, "slab_gap_eV": 2.976, "highest_filled_state_shares": {"Si": 0.0, "O": 0.95, "Hf": 0.05, "P": 0.0, "Li": 0.0}, "lowest_empty_state_shares": {"Si": 0.35, "O": 0.61, "Hf": 0.0, "P": 0.0, "Li": 0.03}, "threshold_shift_V": -2.721, "largest_force_left_eV_per_angstrom": 0.104, "dopants": {"Li": {"effective_coordination_number": 2.98, "oxygen_bond_angstrom": 1.993, "share_of_its_oxygens_on_Si": 0.69, "share_of_its_oxygens_on_Hf": 0.23}, "P": {"effective_coordination_number": 3.9, "oxygen_bond_angstrom": 1.531, "share_of_its_oxygens_on_Si": 0.33, "share_of_its_oxygens_on_Hf": 0.47}}, "Si_O_Si_bridges": 42, "oxygens_on_one_Si": 12, "O_O_bonds": 0}, "structure_from_the_learned_potentials": {"cell_angstrom": [10.5, 10.5, 29.0], "elements": "Si O Si O Si O Si Si O O O Si O Si O O O Si O O O O Si O Si O O O O Si O O O O O O Si Si Si Si Si O O O O O Si O O O O O O O O O Si O O O Si Si O O O Si O Si O O Si Si O O Hf Hf O O Hf O Hf O O O O Hf Hf O Hf O Hf O O Hf O O O O O Hf O Hf O O O O Hf O O O O Hf O O Hf O O Hf Hf O O Hf O Hf Hf O Hf O O O Hf O O O Hf O O O O O O Hf Hf O O O P O O O Li O Li Li O P O Li P O O P O O", "tags": "01010000111111011111110110011001001011101000011110000010000101001101001012122112212112211222111221112121111122121111221112221212122122122212122211111111111111111111", "positions_angstrom": [[3.743, 9.258, 7.343], [6.188, 4.645, 9.629], [0.996, 9.025, 6.501], [4.943, 2.652, 11.07], [5.669, 6.847, 7.509], [3.729, 0.395, 7.556], [1.188, 6.043, 6.182], [9.689, 3.949, 5.951], [0.176, 9.258, 15.56], [3.857, 0.228, 11.698], [9.748, 5.19, 12.422], [8.727, 1.608, 9.375], [1.775, 6.998, 10.023], [1.994, 5.44, 10.486], [6.398, 7.084, 8.934], [5.966, 10.469, 10.333], [6.339, 1.032, 16.596], [8.263, 5.734, 12.692], [0.611, 4.684, 9.906], [8.665, 0.451, 10.587], [9.027, 4.815, 15.798], [0.992, 1.711, 16.36], [3.985, 4.706, 6.303], [0.534, 3.256, 13.025], [5.156, 1.067, 11.384], [5.349, 4.508, 5.378], [6.988, 3.467, 7.211], [8.831, 3.029, 10.023], [1.558, 1.074, 12.136], [10.188, 5.199, 8.616], [9.614, 4.097, 7.578], [2.256, 9.104, 13.13], [8.946, 6.193, 8.901], [3.477, 3.138, 6.542], [1.844, 5.345, 12.104], [4.702, 2.614, 8.624], [7.804, 1.523, 16.265], [7.311, 0.028, 11.313], [4.804, 3.725, 9.829], [4.295, 1.884, 7.239], [7.57, 4.323, 15.321], [2.595, 9.152, 6.194], [4.532, 5.652, 7.554], [8.241, 4.316, 5.245], [0.747, 9.041, 8.112], [3.427, 4.668, 10.052], [0.695, 4.898, 13.198], [7.586, 6.026, 11.236], [0.873, 5.466, 14.65], [8.18, 1.117, 6.207], [0.695, 7.567, 5.835], [9.844, 1.242, 8.216], [0.072, 10.287, 6.013], [0.232, 5.026, 5.364], [1.652, 9.592, 10.556], [2.716, 5.594, 5.778], [6.854, 4.629, 6.06], [5.634, 1.477, 6.427], [7.288, 1.22, 8.618], [7.731, 2.707, 15.164], [9.772, 1.103, 6.565], [1.183, 1.85, 13.464], [5.046, 8.304, 7.006], [3.22, 8.6, 8.736], [7.371, 4.928, 13.752], [7.356, 5.842, 9.651], [6.85, 6.189, 6.57], [1.732, 8.519, 9.383], [0.929, 5.877, 7.793], [10.278, 2.436, 5.767], [2.331, 10.124, 11.964], [7.044, 1.832, 7.122], [6.602, 10.476, 19.19], [3.088, 3.138, 21.742], [5.222, 1.483, 18.166], [1.839, 6.63, 23.328], [5.942, 4.884, 23.752], [8.617, 0.238, 15.573], [8.498, 9.992, 19.557], [0.693, 4.88, 23.755], [1.84, 3.132, 23.328], [1.724, 10.318, 17.974], [8.337, 3.131, 21.743], [1.732, 1.666, 19.584], [8.672, 1.846, 17.58], [9.751, 8.38, 22.224], [7.089, 3.132, 23.329], [1.848, 4.946, 19.491], [2.953, 3.299, 19.675], [0.695, 8.38, 23.749], [4.502, 8.384, 22.224], [5.616, 10.134, 21.939], [4.3, 3.352, 18.196], [5.839, 4.782, 18.271], [10.398, 3.471, 18.144], [0.695, 1.382, 23.751], [8.336, 6.635, 21.742], [0.01, 0.934, 14.159], [0.056, 6.642, 17.579], [5.761, 8.644, 18.609], [3.136, 4.886, 23.7], [8.312, 6.626, 19.529], [0.365, 6.628, 21.939], [4.216, 1.392, 20.078], [4.331, 10.115, 18.179], [1.864, 8.191, 19.321], [2.927, 10.186, 19.556], [9.491, 8.292, 20.178], [0.367, 3.132, 21.938], [3.086, 10.131, 21.741], [9.19, 9.536, 13.537], [9.752, 4.88, 22.225], [4.38, 4.943, 20.136], [6.319, 4.751, 16.255], [0.278, 1.325, 18.204], [9.833, 9.985, 18.064], [8.386, 1.386, 23.7], [1.838, 10.13, 23.326], [0.766, 8.551, 17.611], [9.454, 1.384, 19.997], [5.108, 8.037, 16.75], [9.752, 1.383, 22.225], [5.944, 1.382, 23.754], [7.088, 6.633, 23.327], [8.636, 3.318, 19.306], [3.137, 8.382, 23.699], [2.972, 6.51, 19.672], [3.136, 1.384, 23.694], [4.337, 8.384, 20.088], [8.383, 4.883, 23.697], [4.502, 4.884, 22.225], [7.915, 5.002, 18.334], [8.387, 8.383, 23.7], [8.336, 10.134, 21.743], [0.265, 4.888, 16.697], [5.616, 3.133, 21.94], [3.087, 6.633, 21.742], [5.945, 8.385, 23.751], [6.623, 2.961, 18.967], [0.363, 10.131, 21.939], [9.437, 4.971, 20.208], [4.504, 1.382, 22.223], [7.09, 10.133, 23.329], [5.616, 6.634, 21.937], [7.766, 8.352, 18.438], [3.85, 6.204, 17.732], [3.816, 7.183, 16.496], [7.525, 8.992, 11.878], [2.486, 7.958, 16.53], [3.548, 1.654, 16.601], [10.063, 3.543, 11.192], [8.538, 7.225, 13.31], [5.961, 8.995, 9.276], [5.743, 7.425, 15.011], [2.424, 2.185, 14.453], [7.924, 8.622, 13.347], [6.831, 8.762, 14.319], [2.368, 7.731, 14.305], [2.358, 2.366, 16.046], [2.143, 3.84, 16.409], [6.51, 0.99, 12.369], [9.836, 10.236, 14.819], [3.985, 6.627, 15.11], [6.252, 6.608, 19.236]]}, "structure_after_r2SCAN": {"cell_angstrom": [10.5, 10.5, 29.0], "elements": "Si O Si O Si O Si Si O O O Si O Si O O O Si O O O O Si O Si O O O O Si O O O O O O Si Si Si Si Si O O O O O Si O O O O O O O O O Si O O O Si Si O O O Si O Si O O Si Si O O Hf Hf O O Hf O Hf O O O O Hf Hf O Hf O Hf O O Hf O O O O O Hf O Hf O O O O Hf O O O O Hf O O Hf O O Hf Hf O O Hf O Hf Hf O Hf O O O Hf O O O Hf O O O O O O Hf Hf O O O P O O O Li O Li Li O P O Li P O O P O O", "tags": "01010000111111011111110110011001001011101000011110000010000101001101001012122112212112211222111221112121111122121111221112221212122122122212122211111111111111111111", "positions_angstrom": [[3.743, 9.258, 7.343], [6.194, 4.647, 9.647], [0.996, 9.025, 6.501], [4.821, 2.695, 11.065], [5.669, 6.847, 7.509], [3.729, 0.395, 7.556], [1.188, 6.043, 6.182], [9.689, 3.949, 5.951], [-0.064, 9.549, 15.53], [3.822, 0.232, 11.744], [9.771, 5.319, 12.314], [8.72, 1.592, 9.382], [1.753, 7.052, 10.006], [1.999, 5.48, 10.44], [6.398, 7.084, 8.934], [5.845, 10.505, 10.312], [6.277, 1.526, 16.495], [8.363, 6.016, 12.612], [0.624, 4.698, 9.891], [8.607, 0.423, 10.57], [9.042, 5.298, 15.762], [0.921, 2.165, 16.233], [3.985, 4.706, 6.303], [0.538, 3.453, 13.028], [5.084, 1.124, 11.388], [5.349, 4.508, 5.378], [6.988, 3.467, 7.211], [8.863, 3.014, 10.022], [1.577, 1.256, 12.091], [10.188, 5.199, 8.616], [9.614, 4.097, 7.578], [2.049, 9.228, 13.106], [8.946, 6.193, 8.901], [3.477, 3.138, 6.542], [1.897, 5.438, 12.048], [4.702, 2.614, 8.624], [7.743, 2.026, 16.198], [7.216, 0.061, 11.266], [4.789, 3.753, 9.813], [4.295, 1.884, 7.239], [7.575, 4.848, 15.302], [2.595, 9.152, 6.194], [4.532, 5.652, 7.554], [8.241, 4.316, 5.245], [0.747, 9.041, 8.112], [3.426, 4.73, 9.981], [0.71, 5.098, 13.137], [7.576, 6.171, 11.197], [0.862, 5.846, 14.506], [8.18, 1.117, 6.207], [0.695, 7.567, 5.835], [9.844, 1.242, 8.216], [0.072, 10.287, 6.013], [0.232, 5.026, 5.364], [1.662, 9.7, 10.508], [2.716, 5.594, 5.778], [6.854, 4.629, 6.06], [5.634, 1.477, 6.427], [7.288, 1.22, 8.618], [7.653, 3.234, 15.121], [9.772, 1.103, 6.565], [1.206, 2.047, 13.43], [5.046, 8.304, 7.006], [3.22, 8.6, 8.736], [7.396, 5.423, 13.729], [7.35, 5.876, 9.644], [6.85, 6.189, 6.57], [1.716, 8.57, 9.394], [0.929, 5.877, 7.793], [10.278, 2.436, 5.767], [2.245, 10.251, 11.966], [7.044, 1.832, 7.122], [6.541, 10.985, 19.088], [3.048, 3.67, 21.634], [5.195, 1.986, 18.098], [1.799, 7.162, 23.221], [5.902, 5.417, 23.644], [8.527, 0.746, 15.46], [8.435, 10.511, 19.458], [0.653, 5.413, 23.647], [1.8, 3.664, 23.22], [1.652, 10.794, 17.89], [8.297, 3.664, 21.635], [1.714, 2.185, 19.455], [8.622, 2.362, 17.492], [9.711, 8.912, 22.116], [7.049, 3.665, 23.221], [1.833, 5.452, 19.326], [2.928, 3.812, 19.565], [0.655, 8.913, 23.641], [4.462, 8.916, 22.116], [5.576, 10.666, 21.831], [4.274, 3.873, 18.071], [5.776, 5.312, 18.234], [10.375, 3.968, 18.051], [0.654, 1.915, 23.644], [8.296, 7.168, 21.634], [0.008, 1.138, 14.059], [0.015, 7.1, 17.526], [5.707, 9.145, 18.475], [3.096, 5.418, 23.593], [8.279, 7.145, 19.429], [0.325, 7.161, 21.831], [4.181, 1.918, 19.966], [4.282, 10.614, 18.079], [1.808, 8.704, 19.266], [2.889, 10.687, 19.454], [9.474, 8.816, 20.044], [0.327, 3.665, 21.83], [3.046, 10.664, 21.633], [8.97, 9.898, 13.498], [9.712, 5.413, 22.118], [4.354, 5.463, 20.018], [6.306, 5.408, 16.142], [0.234, 1.827, 18.119], [9.758, 10.514, 17.957], [8.346, 1.918, 23.592], [1.798, 10.663, 23.218], [0.665, 9.034, 17.596], [9.422, 1.9, 19.891], [5.039, 8.528, 16.613], [9.712, 1.915, 22.117], [5.904, 1.915, 23.646], [7.048, 7.166, 23.22], [8.585, 3.836, 19.246], [3.096, 8.915, 23.591], [2.916, 7.038, 19.581], [3.096, 1.917, 23.586], [4.295, 8.897, 19.969], [8.343, 5.416, 23.589], [4.462, 5.416, 22.117], [7.843, 5.497, 18.262], [8.347, 8.915, 23.593], [8.296, 10.666, 21.635], [0.286, 5.35, 16.649], [5.576, 3.665, 21.832], [3.047, 7.165, 21.634], [5.905, 8.918, 23.643], [6.578, 3.472, 18.889], [0.323, 10.664, 21.831], [9.408, 5.497, 20.094], [4.464, 1.915, 22.115], [7.05, 10.665, 23.222], [5.575, 7.167, 21.829], [7.718, 8.878, 18.334], [3.818, 6.732, 17.671], [3.742, 7.69, 16.411], [7.312, 9.072, 11.939], [2.396, 8.43, 16.47], [3.477, 2.084, 16.594], [10.006, 3.597, 11.256], [8.856, 7.525, 13.03], [5.124, 8.75, 9.986], [5.813, 7.144, 15.152], [2.461, 2.42, 14.38], [7.942, 8.722, 13.341], [6.964, 8.509, 14.402], [2.166, 7.823, 14.296], [2.321, 2.763, 15.954], [2.13, 4.257, 16.218], [6.472, 1.094, 12.3], [9.686, 10.572, 14.767], [3.862, 7.014, 15.076], [6.219, 7.143, 19.146]]}, "run_times": ["melt and quench of 2 cells with the learned potential PET-MAD, 64 runs (164 atoms): 2,331 to 5,961 s each on 4 vCPUs (AMD EPYC, Intel Xeon).", "r²SCAN relaxation, 128 runs (164 atoms): 110 to 1,378 s each on 16 vCPUs (AMD EPYC, Intel Xeon).", "HSE06 single point, 4 runs (164 atoms): 411 to 694 s each on 16 vCPUs (AMD EPYC, Intel Xeon)."]}